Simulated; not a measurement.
{"formula": "AgCrF4", "space_group": "Cmmm", "property": "relaxed structure and formation energy", "method": {"name": "r²SCAN+U (U = 1 eV on Cr)", "program": "dft", "known_error": "On oxides and halides with a U in our tests, it missed measured formation enthalpies by 0.03 eV per atom and volumes by 1% on average. Its competing phases and elements may have used any of our builds. Put on one zero, their energies agreed within 0.13 meV per atom in nine of ten, but about one magnetic run in fifty ended in another state."}, "notes": ["A learned potential took the relaxation's first steps, and DFT finished it. No distortion of lower symmetry was looked for, except any that an order of spins or orbitals brings, so the crystal may be unstable against one.", "The hull is built from a list of measured and predicted phases of these elements, in the same method. Most of those were relaxed by a learned potential and then loosely by DFT, which in a few left the potential's cell as it was.", "The energies of the metals with a U, and of O₂, F₂ and Cl₂, each have a shift that is fitted to measured formation enthalpies.", "In our tests on fluorides of Cr and Co, the method favoured the metal's higher valence by about 0.2 eV per metal atom, which bears on the energy above the hull.", "A label such as F1 counts that element's sites, in the structure's order.", "The formation energy is relative to fcc Ag, Cr's fitted energy and F₂'s fitted energy.", "In our tests on five chlorides and bromides, the gap in r²SCAN with a U was up to 1.5 eV too narrow. We have tested no fluoride, whose gap may be several eV too narrow.", "r²SCAN+U can choose the wrong magnetic order, or give one to a crystal that really has none."], "caution": "Some of these results are doubtful; see the notes after them.", "values": {"formation_energy_eV_per_atom": -2.382, "energy_above_hull_meV_per_atom": 62, "band_gap_eV": 2.3, "gap_is_direct": true, "least_direct_gap_eV": 2.3, "density_g_per_cm3": 4.6, "volume_Å3_per_atom": 14.19, "magnetic_order": "ferromagnetic", "kind_of_order_is_decided_in_this_method": false, "net_moment_μB_per_formula_unit": 3.0, "dimensions_of_bonding": 3, "is_polar": false, "nearest_neighbours_Å": {"Cr–F": 1.87, "Ag–F": 2.38}, "neighbours": {"Ag": "6 F (4 at 2.38 and 2 at 2.55 Å) and 2 Ag at 3.02 Å [AgF₆ octahedron, angles 79 to 101°]", "Cr": "6 F (2 at 1.87 and 4 at 1.96 Å) [CrF₆ octahedron, angles 79 to 101°]", "F1": "1 Cr at 1.87 Å and 2 Ag at 2.38 Å", "F2": "2 Cr at 1.96 Å (101° apart) and 1 Ag at 2.55 Å"}, "shortest_distances_of_other_pairs_Å": {"Cr–Cr": 3.02}, "lowest_mixture_of_other_formulas": [{"formula": "Ag2CrF5", "space_group": "C2/c", "share_of_atoms": 0.667, "formation_energy_eV_per_atom": -2.145, "structure_is_from": "Alexandria"}, {"formula": "CrF3", "space_group": "R-3c", "share_of_atoms": 0.333, "formation_energy_eV_per_atom": -3.044, "structure_is_from": "the Materials Project"}], "energy_above_that_mixture_meV_per_atom": 62}, "structure": {"cell": {"a": 7.428, "b": 7.587, "c": 3.022}, "sites": [["Ag", "2a", 0, 0, 0], ["Cr", "2c", 0.5, 0, 0.5], ["F", "4h", 0.2478, 0, 0.5], ["F", "4i", 0, 0.3363, 0]], "relaxed_in": "r²SCAN+U (U = 1 eV on Cr)", "before_relaxation": {"source": "a calculated one from the Alexandria database", "space_group": "Cmmm", "cell": {"a": 7.51, "b": 7.84, "c": 3.1}, "sites": [["Ag", "2a", 0, 0, 0], ["Cr", "2c", 0.5, 0, 0.5], ["F", "4h", 0.2453, 0, 0.5], ["F", "4i", 0, 0.3394, 0]]}}, "notes_on_the_results": {"notes": ["Another state ties with parallel spins, which are shown by convention.", "Through its 6 F, Ag shares edges with 2 Ag, and corners with 8 Cr. Through its 6 F, Cr shares edges with 2 Cr, and corners with 8 Ag.", "Another structure of this formula, one from OQMD in space group Pmna, lies 32 meV per atom below the crystal. That structure has a formation energy of −2.414 eV per atom and 13.2 Å³ per atom, and is listed with 12 atoms in its primitive cell. On its own mesh of k-points, that structure's gap is 2.7 eV in r²SCAN+U (a full calculation may find another magnetic order, and a gap that differs by about 1 eV).", "The magnetic order is undecided, since the lowest states are too close to rank with confidence.", "The gap depends on the order: in r²SCAN+U and on the same k-points, another state, with opposed spins and no net moment, has a gap that is 0.30 eV wider.", "Occupations of the d shells' natural orbitals, out of 1 for each spin, with U = 1 eV on Cr: Cr, majority 0.98, 0.97 × 2, 0.27, 0.22 and minority 0.21, 0.17, 0.10, 0.09, 0.06.", "The band gap is direct, at the zone-boundary point k = (0, 1, 0). Both edges of the gap belong to the majority spin. The valence bands are as high at Γ, to within 0.01 eV. Here k is in the reciprocal axes of the conventional cell."]}, "run_times": {"relaxation_and_ground_state": ["The learned potential PET-OMat, first guess at the structure, which DFT may not use (6 atoms): 6 s on 4 vCPUs (AMD EPYC).", "r²SCAN+U single point, 13 runs: from 3 s (6 atoms, 108 k-points, light settings) to 44 s (24 atoms, 32 k-points, spin-polarised, light settings) on 4 vCPUs, summing to 2.9 min.", "r²SCAN+U single point, 2 runs (24 atoms, 32 k-points, spin-polarised, light settings): 12 to 21 s each on 16 vCPUs (Intel Xeon).", "r²SCAN+U relaxation (6 atoms, 90 k-points, spin-polarised, 8 steps): 7 s on 4 vCPUs (AMD EPYC).", "r²SCAN+U relaxation, 2 runs (spin-polarised, 2 steps): 10 s (6 atoms, 448 k-points) and 25 s (12 atoms, 224 k-points) on 16 vCPUs (Intel Xeon).", "r²SCAN+U single point with band energies, 2 runs (6 atoms, 448 k-points, spin-polarised): 12 s (bands at 122 k-points) and 19 s (bands at 8 k-points) on 4 vCPUs.", "Together these used 33 vCPU-minutes."]}}